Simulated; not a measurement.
{"material": "amorphous Ca₂Ga₂O₅ on 4H-SiC", "family": "amorphous insulators on GaN and silicon carbide", "design": {"channel": "4H-SiC", "host": "Ca", "guest": "Ga", "share": 0.5, "nitrogen": 0}, "what": "one periodic stack of amorphous Ca₂Ga₂O₅ and 4H-SiC(0001), with two interfaces", "formula": "Ca24Ga24C120H24O72Si120", "method": "Quenched from the melt with the learned potential PET-MAD, and partly relaxed in r²SCAN with the channel's inner planes held. The barriers use this stack's line-up, HSE06 edges for the channel, and dielectric-dependent PBE0 edges for the vibrating glass. The channel is two mirrored halves, whose backs are capped with hydrogen and face each other across a gap.", "check_against_measurements": {"summary": "Barriers for holes were compared with 18 photoemission values from three groups, mostly of simple oxides on GaN. A change of insulator within one group's values was 0.63 eV off, against 1.03 eV for predicting no change, but among the metal oxides alone it was hardly better than predicting no change. Barriers for electrons failed the same check (1.6 eV off, no better than no change), and oxynitrides, the interface's own dipole and the other properties are unchecked.", "properties": {"barrier for holes": {"bar": "missed, with an error in a change of 0.63 eV, where 0.5 was allowed and predicting no change gives 1.03", "least_change_taken_as_resolved": "0.65 eV"}}, "failed": {"barrier for electrons": "an error in a change of 1.63 eV, against a bar of 0.50 and 1.60 for predicting no change"}}, "known_limit": "Against 12 measured cases on GaN and SiC, ten of this method's conduction edges were within about 0.8 eV, as often high as low. MgO's was about 3 eV too low, and that of an oxide of Al and Ti 1.5 eV too high. So a change in the barrier for electrons between insulators was no better than predicting none.", "caveats": ["By our own rule, a cell is partly crystallised if its cations' strongest Bragg peak is over half a perfect crystal's. Glassy ones have 0.15 to 0.4 of it, and some lie between.", "The hybrid's gaps of these glasses can miss those of real films by about 2 eV either way. Silica's is 9.9 eV against a measured 8.9 (Afanas'ev and Stesmans, 2000), and MgO's barriers on GaN are 2.3 eV for holes and 0.1 for electrons, against a measured 1.2 and 2.8 (Supardan and colleagues, 2019)."], "quench_ps": 13.8, "partly_crystallised": false, "strongest_bragg_peak_of_the_cations": 0.248, "barriers_ev": {"electrons": -0.807, "holes": 2.993}, "r2scan_gap_at_one_k_point_ev": 0.017, "largest_force_left_ev_angstrom": 0.242, "structure_from_learned_potential": {"lattice_angstrom": [[9.228, 5.328, 0.0], [-9.228, 5.328, 0.0], [0.0, 0.0, 48.132]], "sites_fractional": [["Si", 0.0003, 0.5015, 0.5698], ["Si", 0.1669, 0.8342, 0.5671], ["Si", 0.9942, 0.9915, 0.5701], ["Si", 0.1667, 0.3365, 0.5696], ["Si", 0.3344, 0.6734, 0.5679], ["Si", 0.3288, 0.1658, 0.5719], ["Si", 0.4974, 0.5001, 0.5698], ["Si", 0.6655, 0.8297, 0.5698], ["Si", 0.4957, 0.0013, 0.5701], ["Si", 0.6668, 0.3318, 0.5717], ["Si", 0.8336, 0.6627, 0.5683], ["Si", 0.8326, 0.1626, 0.5705], ["C", 0.1649, 0.6658, 0.5552], ["C", 0.332, 0.003, 0.556], ["C", 0.163, 0.1658, 0.5576], ["C", 0.3329, 0.502, 0.5559], ["C", 0.5019, 0.8371, 0.556], ["C", 0.4983, 0.3322, 0.5579], ["C", 0.6657, 0.6634, 0.5564], ["C", 0.8315, 0.9973, 0.5563], ["C", 0.6664, 0.166, 0.5572], ["C", 0.8324, 0.496, 0.5561], ["C", 0.9982, 0.8304, 0.555], ["C", 0.9986, 0.3333, 0.5572], ["Si", 0.1659, 0.6661, 0.5166], ["Si", 0.3335, 0.0013, 0.5172], ["Si", 0.1661, 0.1664, 0.5179], ["Si", 0.3333, 0.5001, 0.517], ["Si", 0.5008, 0.8346, 0.5172], ["Si", 0.4997, 0.3328, 0.5181], ["Si", 0.6663, 0.666, 0.5172], ["Si", 0.8329, 0.9996, 0.5174], ["Si", 0.6666, 0.1666, 0.5179], ["Si", 0.8329, 0.4988, 0.5172], ["Si", 0.9995, 0.833, 0.5167], ["Si", 0.9995, 0.3332, 0.5176], ["C", 0.1667, 0.5, 0.5041], ["C", 0.3333, 0.8333, 0.5041], ["C", 0.1667, 1.0, 0.5041], ["C", 0.3333, 0.3333, 0.5041], ["C", 0.5, 0.6667, 0.5041], ["C", 0.5, 0.1667, 0.5041], ["C", 0.6667, 0.5, 0.5041], ["C", 0.8333, 0.8333, 0.5041], ["C", 0.6667, 1.0, 0.5041], ["C", 0.8333, 0.3333, 0.5041], ["C", 0.0, 0.6667, 0.5041], ["C", 0.0, 0.1667, 0.5041], ["Si", 0.1667, 0.5, 0.4647], ["Si", 0.3333, 0.8333, 0.4647], ["Si", 0.1667, 1.0, 0.4647], ["Si", 0.3333, 0.3333, 0.4647], ["Si", 0.5, 0.6667, 0.4647], ["Si", 0.5, 0.1667, 0.4647], ["Si", 0.6667, 0.5, 0.4647], ["Si", 0.8333, 0.8333, 0.4647], ["Si", 0.6667, 1.0, 0.4647], ["Si", 0.8333, 0.3333, 0.4647], ["Si", 0.0, 0.6667, 0.4647], ["Si", 0.0, 0.1667, 0.4647], ["C", 0.1667, 0.6667, 0.4516], ["C", 0.3333, 0.0, 0.4516], ["C", 0.1667, 0.1667, 0.4516], ["C", 0.3333, 0.5, 0.4516], ["C", 0.5, 0.8333, 0.4516], ["C", 0.5, 0.3333, 0.4516], ["C", 0.6667, 0.6667, 0.4516], ["C", 0.8333, 0.0, 0.4516], ["C", 0.6667, 0.1667, 0.4516], ["C", 0.8333, 0.5, 0.4516], ["C", 0.0, 0.8333, 0.4516], ["C", 0.0, 0.3333, 0.4516], ["Si", 0.1667, 0.6667, 0.4124], ["Si", 0.3333, 0.0, 0.4124], ["Si", 0.1667, 0.1667, 0.4124], ["Si", 0.3333, 0.5, 0.4124], ["Si", 0.5, 0.8333, 0.4124], ["Si", 0.5, 0.3333, 0.4124], ["Si", 0.6667, 0.6667, 0.4124], ["Si", 0.8333, 0.0, 0.4124], ["Si", 0.6667, 0.1667, 0.4124], ["Si", 0.8333, 0.5, 0.4124], ["Si", 0.0, 0.8333, 0.4124], ["Si", 0.0, 0.3333, 0.4124], ["C", 1.0, 0.5, 0.3995], ["C", 0.1667, 0.8333, 0.3995], ["C", 0.0, 0.0, 0.3995], ["C", 0.1667, 0.3333, 0.3995], ["C", 0.3333, 0.6667, 0.3995], ["C", 0.3333, 0.1667, 0.3995], ["C", 0.5, 0.5, 0.3995], ["C", 0.6667, 0.8333, 0.3995], ["C", 0.5, 1.0, 0.3995], ["C", 0.6667, 0.3333, 0.3995], ["C", 0.8333, 0.6667, 0.3995], ["C", 0.8333, 0.1667, 0.3995], ["Si", 1.0, 0.5, 0.3601], ["Si", 0.1667, 0.8333, 0.3601], ["Si", 0.0, 0.0, 0.3601], ["Si", 0.1667, 0.3333, 0.3601], ["Si", 0.3333, 0.6667, 0.3601], ["Si", 0.3333, 0.1667, 0.3601], ["Si", 0.5, 0.5, 0.3601], ["Si", 0.6667, 0.8333, 0.3601], ["Si", 0.5, 1.0, 0.3601], ["Si", 0.6667, 0.3333, 0.3601], ["Si", 0.8333, 0.6667, 0.3601], ["Si", 0.8333, 0.1667, 0.3601], ["C", 0.1667, 0.6667, 0.347], ["C", 0.3333, 0.0, 0.347], ["C", 0.1667, 0.1667, 0.347], ["C", 0.3333, 0.5, 0.347], ["C", 0.5, 0.8333, 0.347], ["C", 0.5, 0.3333, 0.347], ["C", 0.6667, 0.6667, 0.347], ["C", 0.8333, 0.0, 0.347], ["C", 0.6667, 0.1667, 0.347], ["C", 0.8333, 0.5, 0.347], ["C", 0.0, 0.8333, 0.347], ["C", 0.0, 0.3333, 0.347], ["H", 0.1667, 0.6667, 0.3248], ["H", 0.3333, 0.0, 0.3248], ["H", 0.1667, 0.1667, 0.3248], ["H", 0.3333, 0.5, 0.3248], ["H", 0.5, 0.8333, 0.3248], ["H", 0.5, 0.3333, 0.3248], ["H", 0.6667, 0.6667, 0.3248], ["H", 0.8333, 0.0, 0.3248], ["H", 0.6667, 0.1667, 0.3248], ["H", 0.8333, 0.5, 0.3248], ["H", 0.0, 0.8333, 0.3248], ["H", 0.0, 0.3333, 0.3248], ["Si", 0.0018, 0.501, 0.0018], ["Si", 0.168, 0.8368, 0.0002], ["Si", 0.9975, 0.001, 0.0005], ["Si", 0.1643, 0.3342, 0.0003], ["Si", 0.3301, 0.6664, 0.9981], ["Si", 0.3354, 0.1719, 0.0007], ["Si", 0.4942, 0.4982, 0.9993], ["Si", 0.6623, 0.8294, 0.9971], ["Si", 0.5012, 0.004, 0.999], ["Si", 0.6667, 0.3418, 0.9989], ["Si", 0.8391, 0.6686, 0.9986], ["Si", 0.8318, 0.1684, 0.9996], ["C", 0.1673, 0.6707, 0.0135], ["C", 0.3341, 0.0029, 0.0132], ["C", 0.1652, 0.1677, 0.0136], ["C", 0.3301, 0.501, 0.0133], ["C", 0.4995, 0.834, 0.0121], ["C", 0.499, 0.3358, 0.0138], ["C", 0.6672, 0.6661, 0.0117], ["C", 0.8291, 0.9989, 0.0122], ["C", 0.6673, 0.1713, 0.0126], ["C", 0.8353, 0.503, 0.0136], ["C", 0.0011, 0.8362, 0.0135], ["C", 0.998, 0.3319, 0.0141], ["Si", 0.1673, 0.6678, 0.0522], ["Si", 0.3336, 0.0004, 0.0521], ["Si", 0.1666, 0.167, 0.0523], ["Si", 0.333, 0.5005, 0.0519], ["Si", 0.5001, 0.8332, 0.0513], ["Si", 0.4999, 0.3338, 0.0522], ["Si", 0.6668, 0.6666, 0.0512], ["Si", 0.8318, 0.9993, 0.0516], ["Si", 0.6669, 0.1677, 0.0516], ["Si", 0.8332, 0.5005, 0.0521], ["Si", 0.0, 0.8335, 0.0522], ["Si", 0.9994, 0.3327, 0.0525], ["C", 0.1667, 0.5, 0.0653], ["C", 0.3333, 0.8333, 0.0653], ["C", 0.1667, 1.0, 0.0653], ["C", 0.3333, 0.3333, 0.0653], ["C", 0.5, 0.6667, 0.0653], ["C", 0.5, 0.1667, 0.0653], ["C", 0.6667, 0.5, 0.0653], ["C", 0.8333, 0.8333, 0.0653], ["C", 0.6667, 1.0, 0.0653], ["C", 0.8333, 0.3333, 0.0653], ["C", 0.0, 0.6667, 0.0653], ["C", 0.0, 0.1667, 0.0653], ["Si", 0.1667, 0.5, 0.1046], ["Si", 0.3333, 0.8333, 0.1046], ["Si", 0.1667, 1.0, 0.1046], ["Si", 0.3333, 0.3333, 0.1046], ["Si", 0.5, 0.6667, 0.1046], ["Si", 0.5, 0.1667, 0.1046], ["Si", 0.6667, 0.5, 0.1046], ["Si", 0.8333, 0.8333, 0.1046], ["Si", 0.6667, 1.0, 0.1046], ["Si", 0.8333, 0.3333, 0.1046], ["Si", 0.0, 0.6667, 0.1046], ["Si", 0.0, 0.1667, 0.1046], ["C", 0.1667, 0.6667, 0.1177], ["C", 0.3333, 0.0, 0.1177], ["C", 0.1667, 0.1667, 0.1177], ["C", 0.3333, 0.5, 0.1177], ["C", 0.5, 0.8333, 0.1177], ["C", 0.5, 0.3333, 0.1177], ["C", 0.6667, 0.6667, 0.1177], ["C", 0.8333, 0.0, 0.1177], ["C", 0.6667, 0.1667, 0.1177], ["C", 0.8333, 0.5, 0.1177], ["C", 0.0, 0.8333, 0.1177], ["C", 0.0, 0.3333, 0.1177], ["Si", 0.1667, 0.6667, 0.1569], ["Si", 0.3333, 0.0, 0.1569], ["Si", 0.1667, 0.1667, 0.1569], ["Si", 0.3333, 0.5, 0.1569], ["Si", 0.5, 0.8333, 0.1569], ["Si", 0.5, 0.3333, 0.1569], ["Si", 0.6667, 0.6667, 0.1569], ["Si", 0.8333, 0.0, 0.1569], ["Si", 0.6667, 0.1667, 0.1569], ["Si", 0.8333, 0.5, 0.1569], ["Si", 0.0, 0.8333, 0.1569], ["Si", 0.0, 0.3333, 0.1569], ["C", 1.0, 0.5, 0.1699], ["C", 0.1667, 0.8333, 0.1699], ["C", 0.0, 0.0, 0.1699], ["C", 0.1667, 0.3333, 0.1699], ["C", 0.3333, 0.6667, 0.1699], ["C", 0.3333, 0.1667, 0.1699], ["C", 0.5, 0.5, 0.1699], ["C", 0.6667, 0.8333, 0.1699], ["C", 0.5, 1.0, 0.1699], ["C", 0.6667, 0.3333, 0.1699], ["C", 0.8333, 0.6667, 0.1699], ["C", 0.8333, 0.1667, 0.1699], ["Si", 1.0, 0.5, 0.2092], ["Si", 0.1667, 0.8333, 0.2092], ["Si", 0.0, 0.0, 0.2092], ["Si", 0.1667, 0.3333, 0.2092], ["Si", 0.3333, 0.6667, 0.2092], ["Si", 0.3333, 0.1667, 0.2092], ["Si", 0.5, 0.5, 0.2092], ["Si", 0.6667, 0.8333, 0.2092], ["Si", 0.5, 1.0, 0.2092], ["Si", 0.6667, 0.3333, 0.2092], ["Si", 0.8333, 0.6667, 0.2092], ["Si", 0.8333, 0.1667, 0.2092], ["C", 0.1667, 0.6667, 0.2224], ["C", 0.3333, 0.0, 0.2224], ["C", 0.1667, 0.1667, 0.2224], ["C", 0.3333, 0.5, 0.2224], ["C", 0.5, 0.8333, 0.2224], ["C", 0.5, 0.3333, 0.2224], ["C", 0.6667, 0.6667, 0.2224], ["C", 0.8333, 0.0, 0.2224], ["C", 0.6667, 0.1667, 0.2224], ["C", 0.8333, 0.5, 0.2224], ["C", 0.0, 0.8333, 0.2224], ["C", 0.0, 0.3333, 0.2224], ["H", 0.1667, 0.6667, 0.2446], ["H", 0.3333, 0.0, 0.2446], ["H", 0.1667, 0.1667, 0.2446], ["H", 0.3333, 0.5, 0.2446], ["H", 0.5, 0.8333, 0.2446], ["H", 0.5, 0.3333, 0.2446], ["H", 0.6667, 0.6667, 0.2446], ["H", 0.8333, 0.0, 0.2446], ["H", 0.6667, 0.1667, 0.2446], ["H", 0.8333, 0.5, 0.2446], ["H", 0.0, 0.8333, 0.2446], ["H", 0.0, 0.3333, 0.2446], ["O", 0.8372, 0.1584, 0.6045], ["Ga", 0.3506, 0.6033, 0.8357], ["O", 0.8883, 0.9648, 0.6655], ["Ca", 0.3068, 0.9828, 0.6332], ["O", 0.645, 0.0005, 0.9096], ["O", 0.5203, 0.5068, 0.9023], ["Ga", 0.3327, 0.5284, 0.6176], ["Ca", 0.8248, 0.9863, 0.9335], ["O", 0.826, 0.1026, 0.7155], ["Ca", 0.6399, 0.9756, 0.6266], ["Ga", 0.3549, 0.2382, 0.6912], ["O", 0.8602, 0.6738, 0.9653], ["Ca", 0.316, 0.3534, 0.9334], ["Ca", 0.3977, 0.5125, 0.7413], ["O", 0.3205, 0.6646, 0.9651], ["Ga", 0.3618, 0.6602, 0.6879], ["O", 0.8853, 0.3517, 0.8614], ["Ca", 0.0203, 0.6472, 0.9366], ["Ga", 0.5896, 0.0548, 0.8767], ["Ga", 0.8571, 0.0842, 0.8019], ["O", 0.3208, 0.1638, 0.6058], ["O", 0.1666, 0.1237, 0.7101], ["O", 0.5173, 0.4174, 0.7731], ["Ca", 0.6647, 0.6083, 0.94], ["O", 0.0744, 0.6031, 0.8898], ["Ca", 0.7497, 0.6046, 0.7607], ["O", 0.5051, 0.0143, 0.9658], ["O", 0.1585, 0.8487, 0.7317], ["O", 0.6647, 0.818, 0.6032], ["Ga", 0.2454, 0.754, 0.8747], ["O", 0.2236, 0.4786, 0.7058], ["Ga", 0.3223, 0.0539, 0.8962], ["O", 0.3139, 0.6803, 0.7518], ["Ca", 0.0757, 0.1497, 0.6306], ["O", 0.8319, 0.8546, 0.8971], ["O", 0.8448, 0.6565, 0.602], ["O", 0.5222, 0.9394, 0.7453], ["O", 0.0352, 0.77, 0.6521], ["O", 0.0691, 0.3038, 0.9118], ["O", 0.2523, 0.1204, 0.7711], ["O", 0.9096, 0.5584, 0.7948], ["O", 0.9997, 0.2819, 0.6621], ["O", 0.6632, 0.3612, 0.9664], ["O", 0.0157, 0.4969, 0.9686], ["O", 0.2754, 0.1177, 0.8648], ["Ga", 0.7616, 0.3701, 0.7996], ["Ga", 0.4895, 0.4206, 0.8113], ["Ca", 0.554, 0.0863, 0.6982], ["O", 0.6675, 0.5616, 0.6581], ["Ga", 0.1877, 0.3882, 0.6721], ["O", 0.8405, 0.1747, 0.9651], ["Ga", 0.4941, 0.7824, 0.776], ["O", 0.0037, 0.5145, 0.6046], ["Ca", 0.5105, 0.3511, 0.6341], ["O", 0.5373, 0.6942, 0.6998], ["O", 0.4821, 0.5025, 0.6042], ["O", 0.9551, 0.1201, 0.8362], ["O", 0.1725, 0.8047, 0.8448], ["O", 0.4827, 0.4089, 0.7095], ["O", 0.4645, 0.0918, 0.7919], ["O", 0.4825, 0.0007, 0.6037], ["Ca", 0.8439, 0.3258, 0.6329], ["Ca", 0.0339, 0.0466, 0.8779], ["O", 0.7873, 0.6963, 0.717], ["O", 0.1486, 0.4819, 0.8308], ["Ga", 0.9983, 0.3385, 0.9477], ["O", 0.4275, 0.1496, 0.6689], ["O", 0.6701, 0.9718, 0.7906], ["O", 0.6607, 0.8227, 0.9631], ["O", 0.3369, 0.6816, 0.6015], ["Ca", 0.0464, 0.2382, 0.733], ["O", 0.6723, 0.3337, 0.6054], ["Ga", 0.0142, 0.6836, 0.6191], ["O", 0.1677, 0.8481, 0.9657], ["Ga", 0.2258, 0.0407, 0.7367], ["O", 0.3821, 0.6981, 0.8693], ["O", 0.3253, 0.1729, 0.9669], ["O", 0.4259, 0.1391, 0.7301], ["Ga", 0.9838, 0.3064, 0.8366], ["O", 0.1679, 0.829, 0.6007], ["O", 0.4771, 0.4893, 0.9662], ["Ca", 0.704, 0.8658, 0.7274], ["O", 0.1944, 0.3829, 0.7677], ["O", 0.982, 0.9682, 0.6032], ["O", 0.6362, 0.3867, 0.8254], ["O", 0.8797, 0.3872, 0.9243], ["O", 0.001, 0.0011, 0.9664], ["Ga", 0.3206, 0.8257, 0.7312], ["O", 0.6033, 0.7066, 0.7631], ["Ca", 0.4502, 0.8385, 0.9365], ["Ga", 0.6268, 0.5802, 0.6931], ["Ga", 0.1673, 0.0113, 0.9523], ["O", 0.3638, 0.8303, 0.6936], ["O", 0.3013, 0.2716, 0.8172], ["Ga", 0.9868, 0.4029, 0.8939], ["O", 0.6847, 0.2826, 0.7646], ["Ca", 0.1424, 0.5542, 0.7849], ["O", 0.9866, 0.0975, 0.7761], ["O", 0.1847, 0.0748, 0.9171], ["Ga", 0.8533, 0.107, 0.678], ["O", 0.2776, 0.2906, 0.6605], ["O", 0.2997, 0.5661, 0.6535], ["Ca", 0.6534, 0.203, 0.9367], ["O", 0.2992, 0.876, 0.9051], ["O", 0.8684, 0.2721, 0.8043], ["O", 0.1503, 0.3281, 0.9665], ["O", 0.4978, 0.5556, 0.8367], ["O", 0.3709, 0.7146, 0.8053], ["O", 0.7027, 0.1223, 0.6627], ["Ca", 0.9703, 0.5945, 0.8436], ["Ga", 0.6063, 0.0829, 0.7727], ["Ca", 0.6082, 0.7177, 0.8779], ["O", 0.1761, 0.3558, 0.604], ["Ca", 0.4982, 0.3454, 0.8697], ["O", 0.5183, 0.186, 0.8985], ["Ga", 0.1789, 0.2292, 0.7874], ["Ca", 0.996, 0.8442, 0.6917], ["Ga", 0.4692, 0.2267, 0.7654], ["Ca", 0.2939, 0.0277, 0.824], ["Ca", 0.7997, 0.7762, 0.6338]]}, "structure_after_r2scan": {"lattice_angstrom": [[9.228, 5.328, 0.0], [-9.228, 5.328, 0.0], [0.0, 0.0, 48.132]], "sites_fractional": [["Si", 0.0025, 0.502, 0.5695], ["Si", 0.1689, 0.8351, 0.5666], ["Si", 0.9958, 0.9926, 0.5699], ["Si", 0.1691, 0.3369, 0.5698], ["Si", 0.3352, 0.6727, 0.5684], ["Si", 0.3313, 0.1659, 0.5718], ["Si", 0.5005, 0.5004, 0.5698], ["Si", 0.6668, 0.8302, 0.5698], ["Si", 0.4987, 0.0012, 0.5699], ["Si", 0.6709, 0.3321, 0.5717], ["Si", 0.8369, 0.664, 0.5683], ["Si", 0.835, 0.164, 0.5701], ["C", 0.1668, 0.6661, 0.5552], ["C", 0.3343, 0.0033, 0.556], ["C", 0.1647, 0.166, 0.5577], ["C", 0.3348, 0.5021, 0.5562], ["C", 0.502, 0.8356, 0.5561], ["C", 0.5008, 0.3321, 0.5582], ["C", 0.6679, 0.6641, 0.5566], ["C", 0.8321, 0.9974, 0.5562], ["C", 0.6679, 0.1658, 0.557], ["C", 0.8341, 0.4965, 0.5561], ["C", 0.9999, 0.8313, 0.5549], ["C", 0.0009, 0.3337, 0.5572], ["Si", 0.1665, 0.6663, 0.5167], ["Si", 0.3342, 0.0016, 0.5171], ["Si", 0.1666, 0.1667, 0.5179], ["Si", 0.3338, 0.5005, 0.5172], ["Si", 0.501, 0.8345, 0.5172], ["Si", 0.5005, 0.333, 0.5182], ["Si", 0.667, 0.6663, 0.5173], ["Si", 0.8331, 0.9997, 0.5174], ["Si", 0.6671, 0.1668, 0.5177], ["Si", 0.8334, 0.4991, 0.5172], ["Si", 0.9999, 0.8334, 0.5166], ["Si", 0.0002, 0.3336, 0.5175], ["C", 0.1667, 0.5, 0.5041], ["C", 0.3333, 0.8333, 0.5041], ["C", 0.1667, 1.0, 0.5041], ["C", 0.3333, 0.3333, 0.5041], ["C", 0.5, 0.6667, 0.5041], ["C", 0.5, 0.1667, 0.5041], ["C", 0.6667, 0.5, 0.5041], ["C", 0.8333, 0.8333, 0.5041], ["C", 0.6667, 1.0, 0.5041], ["C", 0.8333, 0.3333, 0.5041], ["C", 0.0, 0.6667, 0.5041], ["C", 0.0, 0.1667, 0.5041], ["Si", 0.1667, 0.5, 0.4647], ["Si", 0.3333, 0.8333, 0.4647], ["Si", 0.1667, 1.0, 0.4647], ["Si", 0.3333, 0.3333, 0.4647], ["Si", 0.5, 0.6667, 0.4647], ["Si", 0.5, 0.1667, 0.4647], ["Si", 0.6667, 0.5, 0.4647], ["Si", 0.8333, 0.8333, 0.4647], ["Si", 0.6667, 1.0, 0.4647], ["Si", 0.8333, 0.3333, 0.4647], ["Si", 0.0, 0.6667, 0.4647], ["Si", 0.0, 0.1667, 0.4647], ["C", 0.1667, 0.6667, 0.4516], ["C", 0.3333, 0.0, 0.4516], ["C", 0.1667, 0.1667, 0.4516], ["C", 0.3333, 0.5, 0.4516], ["C", 0.5, 0.8333, 0.4516], ["C", 0.5, 0.3333, 0.4516], ["C", 0.6667, 0.6667, 0.4516], ["C", 0.8333, 0.0, 0.4516], ["C", 0.6667, 0.1667, 0.4516], ["C", 0.8333, 0.5, 0.4516], ["C", 0.0, 0.8333, 0.4516], ["C", 0.0, 0.3333, 0.4516], ["Si", 0.1667, 0.6667, 0.4124], ["Si", 0.3333, 0.0, 0.4124], ["Si", 0.1667, 0.1667, 0.4124], ["Si", 0.3333, 0.5, 0.4124], ["Si", 0.5, 0.8333, 0.4124], ["Si", 0.5, 0.3333, 0.4124], ["Si", 0.6667, 0.6667, 0.4124], ["Si", 0.8333, 0.0, 0.4124], ["Si", 0.6667, 0.1667, 0.4124], ["Si", 0.8333, 0.5, 0.4124], ["Si", 0.0, 0.8333, 0.4124], ["Si", 0.0, 0.3333, 0.4124], ["C", 1.0, 0.5, 0.3995], ["C", 0.1667, 0.8333, 0.3995], ["C", 0.0, 0.0, 0.3995], ["C", 0.1667, 0.3333, 0.3995], ["C", 0.3333, 0.6667, 0.3995], ["C", 0.3333, 0.1667, 0.3995], ["C", 0.5, 0.5, 0.3995], ["C", 0.6667, 0.8333, 0.3995], ["C", 0.5, 1.0, 0.3995], ["C", 0.6667, 0.3333, 0.3995], ["C", 0.8333, 0.6667, 0.3995], ["C", 0.8333, 0.1667, 0.3995], ["Si", 1.0, 0.5, 0.3601], ["Si", 0.1667, 0.8333, 0.3601], ["Si", 0.0, 0.0, 0.3601], ["Si", 0.1667, 0.3333, 0.3601], ["Si", 0.3333, 0.6667, 0.3601], ["Si", 0.3333, 0.1667, 0.3601], ["Si", 0.5, 0.5, 0.3601], ["Si", 0.6667, 0.8333, 0.3601], ["Si", 0.5, 1.0, 0.3601], ["Si", 0.6667, 0.3333, 0.3601], ["Si", 0.8333, 0.6667, 0.3601], ["Si", 0.8333, 0.1667, 0.3601], ["C", 0.1667, 0.6667, 0.347], ["C", 0.3333, 0.0, 0.347], ["C", 0.1667, 0.1667, 0.347], ["C", 0.3333, 0.5, 0.347], ["C", 0.5, 0.8333, 0.347], ["C", 0.5, 0.3333, 0.347], ["C", 0.6667, 0.6667, 0.347], ["C", 0.8333, 0.0, 0.347], ["C", 0.6667, 0.1667, 0.347], ["C", 0.8333, 0.5, 0.347], ["C", 0.0, 0.8333, 0.347], ["C", 0.0, 0.3333, 0.347], ["H", 0.1667, 0.6667, 0.3248], ["H", 0.3333, 0.0, 0.3248], ["H", 0.1667, 0.1667, 0.3248], ["H", 0.3333, 0.5, 0.3248], ["H", 0.5, 0.8333, 0.3248], ["H", 0.5, 0.3333, 0.3248], ["H", 0.6667, 0.6667, 0.3248], ["H", 0.8333, 0.0, 0.3248], ["H", 0.6667, 0.1667, 0.3248], ["H", 0.8333, 0.5, 0.3248], ["H", 0.0, 0.8333, 0.3248], ["H", 0.0, 0.3333, 0.3248], ["Si", 0.0004, 0.5005, 0.0014], ["Si", 0.1681, 0.8339, 0.0007], ["Si", 0.9993, 0.9999, 0.0007], ["Si", 0.1638, 0.3317, 0.001], ["Si", 0.3293, 0.6606, 0.9982], ["Si", 0.3359, 0.172, 0.0004], ["Si", 0.4985, 0.5, 0.9994], ["Si", 0.6619, 0.8303, 0.9982], ["Si", 0.499, 0.0009, 0.999], ["Si", 0.6658, 0.335, 0.0], ["Si", 0.8353, 0.6679, 0.9984], ["Si", 0.8327, 0.1666, 0.9996], ["C", 0.167, 0.6673, 0.0131], ["C", 0.3334, 0.0019, 0.0129], ["C", 0.1656, 0.1659, 0.0136], ["C", 0.3313, 0.4977, 0.0132], ["C", 0.4961, 0.8308, 0.0121], ["C", 0.4999, 0.3348, 0.0136], ["C", 0.6669, 0.6666, 0.0121], ["C", 0.8307, 0.9983, 0.012], ["C", 0.6663, 0.1664, 0.0126], ["C", 0.8332, 0.5011, 0.0131], ["C", 0.9999, 0.8332, 0.013], ["C", 0.9973, 0.3318, 0.0138], ["Si", 0.1675, 0.6674, 0.0522], ["Si", 0.3338, 0.0007, 0.0521], ["Si", 0.1669, 0.1668, 0.0524], ["Si", 0.3335, 0.5002, 0.052], ["Si", 0.4994, 0.8328, 0.0514], ["Si", 0.5001, 0.3339, 0.0523], ["Si", 0.667, 0.6669, 0.0515], ["Si", 0.8327, 0.9997, 0.0518], ["Si", 0.667, 0.1668, 0.0519], ["Si", 0.8334, 0.5007, 0.0521], ["Si", 0.9999, 0.8331, 0.0521], ["Si", 0.9993, 0.333, 0.0525], ["C", 0.1667, 0.5, 0.0653], ["C", 0.3333, 0.8333, 0.0653], ["C", 0.1667, 1.0, 0.0653], ["C", 0.3333, 0.3333, 0.0653], ["C", 0.5, 0.6667, 0.0653], ["C", 0.5, 0.1667, 0.0653], ["C", 0.6667, 0.5, 0.0653], ["C", 0.8333, 0.8333, 0.0653], ["C", 0.6667, 1.0, 0.0653], ["C", 0.8333, 0.3333, 0.0653], ["C", 0.0, 0.6667, 0.0653], ["C", 0.0, 0.1667, 0.0653], ["Si", 0.1667, 0.5, 0.1046], ["Si", 0.3333, 0.8333, 0.1046], ["Si", 0.1667, 1.0, 0.1046], ["Si", 0.3333, 0.3333, 0.1046], ["Si", 0.5, 0.6667, 0.1046], ["Si", 0.5, 0.1667, 0.1046], ["Si", 0.6667, 0.5, 0.1046], ["Si", 0.8333, 0.8333, 0.1046], ["Si", 0.6667, 1.0, 0.1046], ["Si", 0.8333, 0.3333, 0.1046], ["Si", 0.0, 0.6667, 0.1046], ["Si", 0.0, 0.1667, 0.1046], ["C", 0.1667, 0.6667, 0.1177], ["C", 0.3333, 0.0, 0.1177], ["C", 0.1667, 0.1667, 0.1177], ["C", 0.3333, 0.5, 0.1177], ["C", 0.5, 0.8333, 0.1177], ["C", 0.5, 0.3333, 0.1177], ["C", 0.6667, 0.6667, 0.1177], ["C", 0.8333, 0.0, 0.1177], ["C", 0.6667, 0.1667, 0.1177], ["C", 0.8333, 0.5, 0.1177], ["C", 0.0, 0.8333, 0.1177], ["C", 0.0, 0.3333, 0.1177], ["Si", 0.1667, 0.6667, 0.1569], ["Si", 0.3333, 0.0, 0.1569], ["Si", 0.1667, 0.1667, 0.1569], ["Si", 0.3333, 0.5, 0.1569], ["Si", 0.5, 0.8333, 0.1569], ["Si", 0.5, 0.3333, 0.1569], ["Si", 0.6667, 0.6667, 0.1569], ["Si", 0.8333, 0.0, 0.1569], ["Si", 0.6667, 0.1667, 0.1569], ["Si", 0.8333, 0.5, 0.1569], ["Si", 0.0, 0.8333, 0.1569], ["Si", 0.0, 0.3333, 0.1569], ["C", 1.0, 0.5, 0.1699], ["C", 0.1667, 0.8333, 0.1699], ["C", 0.0, 0.0, 0.1699], ["C", 0.1667, 0.3333, 0.1699], ["C", 0.3333, 0.6667, 0.1699], ["C", 0.3333, 0.1667, 0.1699], ["C", 0.5, 0.5, 0.1699], ["C", 0.6667, 0.8333, 0.1699], ["C", 0.5, 1.0, 0.1699], ["C", 0.6667, 0.3333, 0.1699], ["C", 0.8333, 0.6667, 0.1699], ["C", 0.8333, 0.1667, 0.1699], ["Si", 1.0, 0.5, 0.2092], ["Si", 0.1667, 0.8333, 0.2092], ["Si", 0.0, 0.0, 0.2092], ["Si", 0.1667, 0.3333, 0.2092], ["Si", 0.3333, 0.6667, 0.2092], ["Si", 0.3333, 0.1667, 0.2092], ["Si", 0.5, 0.5, 0.2092], ["Si", 0.6667, 0.8333, 0.2092], ["Si", 0.5, 1.0, 0.2092], ["Si", 0.6667, 0.3333, 0.2092], ["Si", 0.8333, 0.6667, 0.2092], ["Si", 0.8333, 0.1667, 0.2092], ["C", 0.1667, 0.6667, 0.2224], ["C", 0.3333, 0.0, 0.2224], ["C", 0.1667, 0.1667, 0.2224], ["C", 0.3333, 0.5, 0.2224], ["C", 0.5, 0.8333, 0.2224], ["C", 0.5, 0.3333, 0.2224], ["C", 0.6667, 0.6667, 0.2224], ["C", 0.8333, 0.0, 0.2224], ["C", 0.6667, 0.1667, 0.2224], ["C", 0.8333, 0.5, 0.2224], ["C", 0.0, 0.8333, 0.2224], ["C", 0.0, 0.3333, 0.2224], ["H", 0.1667, 0.6667, 0.2446], ["H", 0.3333, 0.0, 0.2446], ["H", 0.1667, 0.1667, 0.2446], ["H", 0.3333, 0.5, 0.2446], ["H", 0.5, 0.8333, 0.2446], ["H", 0.5, 0.3333, 0.2446], ["H", 0.6667, 0.6667, 0.2446], ["H", 0.8333, 0.0, 0.2446], ["H", 0.6667, 0.1667, 0.2446], ["H", 0.8333, 0.5, 0.2446], ["H", 0.0, 0.8333, 0.2446], ["H", 0.0, 0.3333, 0.2446], ["O", 0.8392, 0.1606, 0.6039], ["Ga", 0.3762, 0.5585, 0.8393], ["O", 0.917, 0.9665, 0.6638], ["Ca", 0.3152, 0.9798, 0.6323], ["O", 0.6616, 0.9833, 0.9107], ["O", 0.5078, 0.4685, 0.9029], ["Ga", 0.3391, 0.5282, 0.6177], ["Ca", 0.8271, 0.9438, 0.9351], ["O", 0.8919, 0.0923, 0.7168], ["Ca", 0.6516, 0.9839, 0.6268], ["Ga", 0.3844, 0.2246, 0.6923], ["O", 0.8458, 0.6697, 0.9645], ["Ca", 0.3179, 0.4047, 0.9352], ["Ca", 0.4428, 0.5127, 0.743], ["O", 0.3183, 0.6437, 0.9648], ["Ga", 0.3878, 0.6496, 0.69], ["O", 0.9368, 0.3829, 0.8592], ["Ca", 0.0157, 0.6588, 0.9374], ["Ga", 0.5709, 0.0192, 0.8824], ["Ga", 0.8856, 0.0747, 0.8046], ["O", 0.3233, 0.1626, 0.6059], ["O", 0.1939, 0.0873, 0.7101], ["O", 0.5671, 0.4194, 0.7738], ["Ca", 0.6616, 0.5007, 0.9393], ["O", 0.082, 0.6292, 0.8909], ["Ca", 0.8012, 0.5998, 0.7594], ["O", 0.499, 0.0053, 0.9655], ["O", 0.2184, 0.8405, 0.7448], ["O", 0.6638, 0.8193, 0.6034], ["Ga", 0.2554, 0.7249, 0.8711], ["O", 0.2562, 0.4675, 0.7085], ["Ga", 0.3206, 0.0258, 0.8956], ["O", 0.3913, 0.6958, 0.7585], ["Ca", 0.1037, 0.1491, 0.63], ["O", 0.8374, 0.8194, 0.8958], ["O", 0.8514, 0.6584, 0.602], ["O", 0.5816, 0.9627, 0.7392], ["O", 0.0573, 0.7701, 0.6519], ["O", 0.0845, 0.3455, 0.9141], ["O", 0.2935, 0.1465, 0.7684], ["O", 0.9512, 0.5521, 0.7935], ["O", 0.0278, 0.2838, 0.6621], ["O", 0.6608, 0.3375, 0.9668], ["O", 0.0098, 0.4989, 0.9676], ["O", 0.2674, 0.0731, 0.863], ["Ga", 0.8067, 0.3632, 0.7985], ["Ga", 0.5472, 0.4176, 0.8121], ["Ca", 0.5695, 0.0704, 0.6967], ["O", 0.6865, 0.5606, 0.6577], ["Ga", 0.213, 0.3799, 0.6741], ["O", 0.842, 0.1732, 0.9646], ["Ga", 0.5512, 0.7631, 0.7847], ["O", 0.0079, 0.5136, 0.6043], ["Ca", 0.5235, 0.3513, 0.6337], ["O", 0.5646, 0.687, 0.7024], ["O", 0.4878, 0.5017, 0.6044], ["O", 0.9553, 0.0987, 0.8413], ["O", 0.1915, 0.7639, 0.8384], ["O", 0.5109, 0.4011, 0.7098], ["O", 0.4839, 0.0738, 0.7887], ["O", 0.4894, 0.0004, 0.6035], ["Ca", 0.8623, 0.327, 0.6332], ["Ca", 0.0285, 0.0004, 0.8768], ["O", 0.8183, 0.6916, 0.7164], ["O", 0.1955, 0.4176, 0.8276], ["Ga", 0.9989, 0.3417, 0.949], ["O", 0.4533, 0.1417, 0.6676], ["O", 0.6986, 0.9646, 0.7913], ["O", 0.6546, 0.8296, 0.9645], ["O", 0.3351, 0.6777, 0.6022], ["Ca", 0.1027, 0.2213, 0.7362], ["O", 0.6814, 0.3323, 0.6055], ["Ga", 0.0212, 0.6832, 0.6186], ["O", 0.1696, 0.842, 0.966], ["Ga", 0.2635, 0.0248, 0.7389], ["O", 0.3734, 0.6432, 0.8722], ["O", 0.3279, 0.1746, 0.9661], ["O", 0.4597, 0.1404, 0.729], ["Ga", 0.0108, 0.2942, 0.8392], ["O", 0.1709, 0.8315, 0.6002], ["O", 0.4936, 0.4948, 0.966], ["Ca", 0.7355, 0.8625, 0.7292], ["O", 0.2416, 0.3884, 0.77], ["O", 0.9826, 0.97, 0.603], ["O", 0.6973, 0.3944, 0.8257], ["O", 0.8592, 0.3976, 0.9219], ["O", 0.0076, 0.9999, 0.9662], ["Ga", 0.3793, 0.8272, 0.736], ["O", 0.6655, 0.7075, 0.7672], ["Ca", 0.4649, 0.8243, 0.9399], ["Ga", 0.6544, 0.5742, 0.6934], ["Ga", 0.1753, 0.0094, 0.9534], ["O", 0.3811, 0.8131, 0.6974], ["O", 0.362, 0.2615, 0.819], ["Ga", 0.9913, 0.4277, 0.8954], ["O", 0.7188, 0.2724, 0.7651], ["Ca", 0.1954, 0.5629, 0.7887], ["O", 0.0347, 0.0976, 0.7834], ["O", 0.1664, 0.0048, 0.9159], ["Ga", 0.8898, 0.1088, 0.6791], ["O", 0.2961, 0.275, 0.6632], ["O", 0.3281, 0.5576, 0.6554], ["Ca", 0.6627, 0.1834, 0.9377], ["O", 0.3642, 0.877, 0.8958], ["O", 0.9012, 0.2602, 0.806], ["O", 0.1462, 0.3226, 0.9673], ["O", 0.539, 0.5344, 0.8404], ["O", 0.4214, 0.6943, 0.8123], ["O", 0.7343, 0.1179, 0.665], ["Ca", 0.9562, 0.5923, 0.8421], ["Ga", 0.6338, 0.0714, 0.7709], ["Ca", 0.6119, 0.6847, 0.8821], ["O", 0.1814, 0.3551, 0.6043], ["Ca", 0.4758, 0.3149, 0.8689], ["O", 0.5203, 0.1622, 0.8972], ["Ga", 0.2268, 0.2429, 0.7922], ["Ca", 0.0143, 0.8546, 0.689], ["Ga", 0.5048, 0.2268, 0.7644], ["Ca", 0.3106, 0.0015, 0.8212], ["Ca", 0.8033, 0.7779, 0.6326]]}, "definitions": "The barrier for holes is the channel's valence edge less the insulator's, and that for electrons is the insulator's conduction edge less the channel's. By our own rule, the glass's valence edge passes over one filled level for every 20 anions, which in oxides usually puts it 0.2 to 0.7 eV under the highest, and with nitrogen can put it further. Its conduction edge passes over up to as many empty levels that are spread over fewer than ten atoms.", "run_times": ["r²SCAN and HSE06 on the channel's crystal (8 atoms): 8 s on 16 vCPUs (Intel Xeon).", "melt, quench and vibrations of the glass with PET-MAD, 6 runs (117 atoms): 2,626 to 3,286 s each on 4 vCPUs (AMD EPYC).", "r²SCAN relaxation of the glass in the DFT code, 6 runs (117 atoms): 103 to 549 s each on 16 vCPUs (AMD EPYC, Intel Xeon).", "levels of the glass in the DFT code, once with HSE06 and twice with dielectric-dependent PBE0, 6 runs (117 atoms): 407 to 944 s each on 16 vCPUs (AMD EPYC, Intel Xeon).", "melt and quench of the insulator on the channel with PET-MAD, 10 runs (288 atoms): 777 to 1,536 s each on 16 vCPUs (AMD EPYC, Intel Xeon).", "r²SCAN relaxation of the stack in the DFT code, 10 runs (384 atoms): 217 to 738 s each on 16 vCPUs (AMD EPYC, Intel Xeon)."]}